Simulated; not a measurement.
{"formula": "CuNi9O10", "space_group": "P-1", "property": "band gap and magnetic moments under pressure", "method": {"name": "r²SCAN+U (U = 2.4 eV on Ni), from cells of slightly less and more volume with the shape and atoms relaxed, at 0 K", "program": "dft", "known_error": "In our tests of r²SCAN on nine mostly stiff crystals without moments, the gap's dE/d ln V was on average 1.0 eV from the measured one and its dE/dP 7 meV per GPa, though a soft crystal's error per GPa can be many times that, and those tests say nothing of a magnet's slopes."}, "notes": ["The remaining notes are on the crystal's structure and ground state.", "r²SCAN binds monovalent Cu in oxides too weakly against divalent Cu and the metal, by about 0.1 eV for each Cu atom in our test against measurement. So it makes Cu₂O unstable against CuO and Cu, though the real one is stable.", "r²SCAN+U can choose the wrong magnetic order, or give one to a crystal that really has none."], "caution": "The crystal's structure or ground state is in some doubt; see the notes after the results.", "structure": {"cell": {"a": 5.111, "b": 5.928, "c": 6.589, "alpha": 102.6, "beta": 97.57, "gamma": 105.79}, "sites": [["Cu", "1a", 0, 0, 0], ["Ni", "1c", 0, 0.5, 0], ["Ni", "2i", 0.2, 0.9004, 0.4004], ["Ni", "2i", 0.2018, 0.4017, 0.3992], ["Ni", "2i", 0.3971, 0.2959, 0.8013], ["Ni", "2i", 0.4002, 0.796, 0.7998], ["O", "2i", 0.0973, 0.4475, 0.6988], ["O", "2i", 0.1001, 0.9492, 0.7015], ["O", "2i", 0.2918, 0.8568, 0.097], ["O", "2i", 0.3158, 0.3713, 0.1069], ["O", "2i", 0.4986, 0.2472, 0.4988]], "relaxed_in": "r²SCAN+U (U = 2.4 eV on Ni)", "starting_structure": "a calculated one from the Materials Project"}, "values": {"gap_slope_with_pressure_meV_per_GPa": -4.9, "gap_slope_with_log_volume_eV": 1.03, "least_direct_gap_slope_with_log_volume_eV": null, "log_moment_slope_with_log_volume": 0.15, "hydrostatic_bulk_modulus_GPa": 208}, "ground_state": {"method": "r²SCAN+U", "program": "dft", "energy_above_hull_meV_per_atom": 26, "band_gap_eV": 0.65, "magnetic_order": "ferrimagnetic", "kind_of_order_is_decided_in_this_method": false}, "notes_on_the_results": {"notes": ["With 2% less and more volume (steps of 0.02 in ln V), and the shape and atoms relaxed, in the same magnetic order, the pressure changes by +4.36 and −3.98 GPa, which is a bulk modulus of 208 GPa. Each 1% of volume changes a by 0.32%, b by 0.36% and c by 0.30%, and the angles too.", "The r²SCAN+U gap changes by −20 meV when squeezed and by +21 meV when stretched, so dE/d ln V is 1.03 eV and dE/dP is −4.9 meV per GPa.", "The least direct gap is given no slope, since the cell folds the bands of a smaller one.", "The integral of the spin density's size, which is 0.85 μB per atom, changes by −0.30% when squeezed and by +0.29% when stretched, so d ln m/d ln V is 0.15. The net moment doesn't change.", "The remaining notes are on the crystal's structure and ground state.", "The magnetic order is undecided, since the lowest states are too close to rank with confidence.", "The gap depends on the order: in r²SCAN+U and on the same k-points, another state, with opposed spins and no net moment, has a gap that is 0.06 eV wider.", "The crystal has moments on Cu, which has no U, and in our tests on such compounds the gap in r²SCAN+U was typically a third of HSE06's."]}, "run_times": {"this_property": ["r²SCAN+U relaxation in a fixed cell, 11 runs (20 atoms, 240 k-points, spin-polarised): from 45 s (1 step) to 2.3 min (4 steps) on 16 vCPUs (AMD EPYC), summing to 18 min.", "r²SCAN+U single point with band energies, 3 runs (20 atoms, 240 k-points, spin-polarised): from 39 s to 54 s (both of those: bands at 111 k-points) on 16 vCPUs (AMD EPYC), summing to 2.3 min.", "Together these used 5.4 vCPU-hours."]}}